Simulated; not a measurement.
{"formula": "WO3", "space_group": "Pbcn", "property": "effective masses", "method": {"name": "r²SCAN without spin–orbit coupling or phonons, as the bare bands' conductivity masses, averaged over each edge's carriers at 300 K", "program": "The DFT code and BoltzTraP2 26.3.1", "known_error": "In our tests against HSE06 with spin–orbit coupling, r²SCAN's mean masses were 8% off for the electrons of 12 semiconductors and 13% off for the holes of nine, which were mostly too light."}, "notes": ["A carrier's mass is the harmonic mean over directions.", "The distance to the next band is the least at one k-point, among the states within 0.1 eV of the edge.", "Spin–orbit coupling on its heavy atoms can change the masses markedly.", "The remaining notes are on the crystal's structure and ground state.", "A measured crystal that otherwise matches it is reported with a distortion to a lower symmetry, which the calculated one lacks.", "The gap in r²SCAN is typically 20 to 30% too narrow, by our tests."], "structure": {"cell": {"a": 7.338, "b": 7.769, "c": 7.58}, "sites": [["W", "8d", 0.2482, 0.2181, 0.0279], ["O", "8d", 0.0004, 0.2206, 0.9655], ["O", "8d", 0.2144, 0.2424, 0.2594], ["O", "8d", 0.2181, 0.4948, 0.0122]], "relaxed_in": "r²SCAN", "starting_structure": "a calculated one from the Materials Project"}, "values": {"electron_mass_mₑ": 0.45, "electron_masses_by_direction_mₑ": {"along a": 0.27, "along c": 0.33, "along b": 39}, "electron_density_of_states_mass_mₑ": 1.3, "effective_density_of_conduction_states_at_300_K_per_cm3": 3.6e+19, "conduction_bottom_at": "Γ", "distance_to_the_next_conduction_band_eV": 0.0, "hole_mass_mₑ": 2.9, "hole_masses_by_direction_mₑ": {"along c": 1.7, "along a": 4.3, "along b": 4.7}, "hole_density_of_states_mass_mₑ": 6.0, "effective_density_of_valence_states_at_300_K_per_cm3": 3.7e+20, "valence_top_at": "Γ", "distance_to_the_next_valence_band_eV": 0.0}, "measured": ["Measured on WO3 (P21/c): electron mass 0.9 m_e (298 K, approximate value)."], "ground_state": {"method": "r²SCAN", "program": "dft", "energy_above_hull_meV_per_atom": 0, "magnetic_order": "none"}, "run_times": {"this_property": ["r²SCAN single point with band energies, 6 runs (32 atoms, 3×3×3 k-mesh): from 10 s (bands at 35 k-points) to 33 s (bands at 320 k-points) on 16 vCPUs (AMD EPYC), summing to 2.6 min.", "BoltzTraP2, band interpolation and Boltzmann transport (32 atoms, 12 bands, 694 irreducible k-points): 13 s on 4 vCPUs (Intel Xeon).", "Together these used 42 vCPU-minutes."]}}